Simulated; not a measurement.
{"title": "On LaF₃(0001), GaCl₃ hands one Cl to one La atom, and leaves with one of the surface's halogen atoms", "sort": "barrier of a ligand exchange", "process": "A model of a step in thermal atomic layer etching. Materials and reagents are varied systematically, so this pair needn't be a known or workable etch.", "equation": "F* + GaCl₃ → Cl* + GaFCl₂", "notation": "A star marks what is bound to the surface. Each gas is the one written molecule, though some would condense or form dimers, as those of Al and Ga do strongly.", "surface": "LaF₃(0001). The reacting atom is one of the top La atoms, chosen for its low coordination. It starts with 9 F as neighbours, of which no F is terminal. Only paths that hand the ligand to that atom were searched.", "series": [{"series": "On fluorides and fluorinated surfaces, GaCl₃ hands one Cl to a metal atom, and leaves with one of the surface's halogen atoms", "what_changes": "the surface", "here": "LaF₃(0001)"}, {"series": "On LaF₃(0001), a reagent hands one Cl to one La atom, and leaves with one of the surface's halogen atoms", "what_changes": "the reagent", "here": "GaCl₃"}, {"series": "On LaF₃(0001), MCl₃ hands one Cl to one La atom, and leaves with one of the surface's halogen atoms", "what_changes": "the central atom M", "here": "Ga"}, {"series": "On LaF₃(0001), GaL₃ hands one L to one La atom, and leaves with one of the surface's halogen atoms", "what_changes": "the ligand L", "here": "Cl"}], "method": {"slab": "The slab was cut from the crystal, at r²SCAN+rVV10's lattice, as a stoichiometric and nonpolar one whose ending the learned potential PET-MAD chose. Both its sides were relaxed in r²SCAN+rVV10 before its lowest atoms were held. For this record DFT relaxed all but the 24 held atoms of the slab's 108 (La₂₇F₈₁), in a periodic cell of 12.39 by 12.39 Å at 60° (1.33 nm²) that is 25 Å high.", "dft": "Plane-wave PAW DFT, with a cutoff of 570 eV (around which the plane waves fade out), the Γ point alone, Gaussian smearing of 0.02 eV and a dipole correction. Each gas is one molecule in a box, at the same cutoff. Structures were converged on r²SCAN+rVV10's own forces, to 0.03 eV/Å unless a doubt says otherwise, by our optimiser, in which a learned potential only chooses the next point. Each energy is then a single point with a search for lower electronic states, magnetic ones included. The values in HSE06-D3(BJ), rev-vdW-DF2, RPBE and ωB97M-V are such single points on r²SCAN+rVV10's structures, and not those methods' own minima or saddles. RPBE has no dispersion term, so can put a state that dispersion binds, as it does a large adsorbed molecule, far too high.", "search": "Paths were searched with the potential PET-MAD (PET-MAD-S 1.6, learned from r²SCAN without spin), with D3(BJ) added. From 48 choices of reacting atoms it relaxed 194 poses with the bonds half made, tried to climb from 39 of them to saddles, and drove the bonds from 20 other starts, and found 23 paths, repeats included. The choices were of these sorts: Ga goes to a bridging F of the same La atom; Ga goes to a bridging F that isn't bonded to that La atom. 6 of the lowest paths were then tried in DFT. The record gives one that runs downhill from the gas if there is one, and otherwise the lowest, preferring those without side reactions. Each saddle has a negative curvature in DFT, and was followed down on both sides. A lower path, or another reaction altogether, may exist. Any barrier between the gas and the path's start wasn't searched for in DFT. Where a path's products lie above its saddle, it was ranked mostly by their energy in the potential. The potential also searched for deeper bound states, from about 30 starts in which the ligand had already passed.", "zero_point_terms": "They are harmonic, from the vibrations of 8 atoms at and around the reacting bonds, with all the others held.", "warnings": "The optimiser's points go through the program's interface for dynamics, which can warn of a trajectory's energy whenever the search jumps to an unrelated structure. A real change of electronic state at a given structure shows against its single point, and is then listed as a doubt."}, "known_errors": ["This sort missed our check against the temperatures at which chlorosilanes begin to exchange Cl for F on fluoride powders, which tests only an order. Over 14 cases, the path's highest point over the free reagent in r²SCAN+rVV10 put 16 of 22 like pairs (73%) in the measured order, where the mark was 75% and chance gives 50%. No other reagent or sort of surface was tested. Si(CH₃)₄, which doesn't react, lay above SiCl₄ on 5 of the 5 fluorides that have both values, where the mark was 5 of 6. No single step's measured barrier was found.", "A search with twice the effort and another seed led DFT to a highest saddle or a product over 0.1 eV lower in 8 of 28 repeated cases (by up to 1.19 eV), and to another sort of outcome in 3. On bare oxides alone, it found a lower one in 4 of 7. A finer k-mesh changed 14 cases' energies by 0.003 eV on average (0.4% of their mean size), and by at most 0.01.", "Molecules and crystals passed our check of the changes between like cases, against measured or tabulated enthalpies, which include the vibrations that these energies lack. r²SCAN+rVV10's mean errors, with their shares of the enthalpies' mean size, were 0.17 eV (5%) for 19 sublimations of halides, 0.10 eV (9%) for 13 gaseous dimers and adducts, 0.31 eV (33%) for 9 gas reactions that each exchange two to four F for Cl (half of it from InF₃ alone) and 0.33 eV (35%) for 4 reactions that form gaseous acetylacetonates. In the first two groups its values mostly lie above the enthalpies. On r²SCAN+rVV10's structures the four shares were 4, 8, 50 and 52% in HSE06-D3(BJ); 11, 10, 39 and 46% in rev-vdW-DF2; 43, 42, 41 and 53% in RPBE; 4, 5, 35 and 24% in ωB97M-V.", "Energies are electronic ones, extrapolated to no smearing, with no zero-point, thermal or entropy terms and no spin–orbit coupling. They hold for this slab and coverage, and the slab's size wasn't varied for this case."], "doubts": ["Some of these results are doubtful; see the notes after them."], "reacting_bonds": {"site_and_mechanism": "Ga goes to a bridging F that isn't bonded to that La atom", "bonds_to_form": ["Cl110–La27", "Ga109–F97"], "bonds_to_break": ["Ga109–Cl110"]}, "outcome": "One saddle was found on the path. This path's largest rise is from the path's start to the products apart. Off this path, a larger rise is the leaving molecule's desorption (with any later settling of the surface), after the exchange, from the most strongly bound state that a separate search found.", "values": [{"quantity": "barrier", "definition": "The energy of the saddle less that of the path's start.", "eV": {"r²SCAN+rVV10": 1.08, "HSE06-D3(BJ)": 1.12, "rev-vdW-DF2": 1.11, "RPBE": 1.23, "ωB97M-V": 1.08}, "agreement": "The slab's 4 methods with dispersion span 0.04 eV, or 4% of r²SCAN+rVV10's value.", "zero_point_term_to_add_eV": {"r²SCAN+rVV10": 0.0}}, {"quantity": "saddle's energy from the gas", "definition": "The energy of the saddle less that of the reactants apart. It's negative where the saddle lies below the gas's level.", "eV": {"r²SCAN+rVV10": -0.68, "HSE06-D3(BJ)": -0.7, "rev-vdW-DF2": -0.3, "RPBE": 0.75, "ωB97M-V": -0.67}, "agreement": "The slab's 4 methods with dispersion agree on the sign, and span 0.40 eV, or 59% of r²SCAN+rVV10's value. RPBE, without dispersion, has the opposite sign to r²SCAN+rVV10.", "zero_point_term_to_add_eV": {"r²SCAN+rVV10": 0.03}}, {"quantity": "reverse barrier", "definition": "The energy of the saddle less that of the path's end.", "eV": {"r²SCAN+rVV10": 0.3, "HSE06-D3(BJ)": 0.25, "rev-vdW-DF2": 0.24, "RPBE": 0.16, "ωB97M-V": 0.32}, "agreement": "The slab's 4 methods with dispersion span 0.08 eV, or 27% of r²SCAN+rVV10's value.", "zero_point_term_to_add_eV": {"r²SCAN+rVV10": -0.01}}, {"quantity": "largest rise", "definition": "Each method's own largest rise from one state to a later one, between the reactants and the products, among the path's states that it calculated. In r²SCAN+rVV10 it's from the path's start to the products apart.", "eV": {"r²SCAN+rVV10": 1.96, "HSE06-D3(BJ)": 1.95, "rev-vdW-DF2": 1.64, "RPBE": 1.23, "ωB97M-V": 1.9}, "agreement": "The slab's 4 methods with dispersion span 0.32 eV, or 16% of r²SCAN+rVV10's value.", "zero_point_term_to_add_eV": {"r²SCAN+rVV10": -0.03}}, {"quantity": "adsorption energy", "definition": "The energy of the path's start less that of the reactants apart. It's negative where the gas binds. That state is a chemically bound adduct, with Ga109–F97 formed. Only places near the reacting sites were searched.", "eV": {"r²SCAN+rVV10": -1.76, "HSE06-D3(BJ)": -1.82, "rev-vdW-DF2": -1.4, "RPBE": -0.47, "ωB97M-V": -1.75}, "agreement": "The slab's 4 methods with dispersion agree on the sign, and span 0.42 eV, or 24% of r²SCAN+rVV10's value. RPBE, without dispersion, has the same sign as r²SCAN+rVV10.", "zero_point_term_to_add_eV": {"r²SCAN+rVV10": 0.03}}, {"quantity": "reaction energy", "definition": "The energy of the products apart less that of the reactants apart. It's negative where the step releases energy. The surface after was relaxed from this path's end, and may not be in its lowest form.", "eV": {"r²SCAN+rVV10": 0.2, "HSE06-D3(BJ)": 0.13, "rev-vdW-DF2": 0.24, "RPBE": 0.39, "ωB97M-V": 0.15}, "agreement": "The slab's 4 methods with dispersion agree on the sign, and span 0.11 eV, or 55% of r²SCAN+rVV10's value. RPBE, without dispersion, has the same sign as r²SCAN+rVV10.", "zero_point_term_to_add_eV": {"r²SCAN+rVV10": 0.0}}, {"quantity": "reaction energy before anything leaves", "definition": "The energy of the path's end less that of the reactants apart.", "eV": {"r²SCAN+rVV10": -0.98, "HSE06-D3(BJ)": -0.96, "rev-vdW-DF2": -0.54, "RPBE": 0.6, "ωB97M-V": -0.98}, "agreement": "The slab's 4 methods with dispersion agree on the sign, and span 0.44 eV, or 45% of r²SCAN+rVV10's value. RPBE, without dispersion, has the opposite sign to r²SCAN+rVV10.", "zero_point_term_to_add_eV": {"r²SCAN+rVV10": 0.04}}, {"quantity": "desorption energy of what leaves", "definition": "The energy of the products apart less that of the path's end. It includes the surface's relaxation afterwards, and no barrier to it was searched for.", "eV": {"r²SCAN+rVV10": 1.18, "HSE06-D3(BJ)": 1.08, "rev-vdW-DF2": 0.78, "RPBE": -0.21, "ωB97M-V": 1.13}, "agreement": "The slab's 4 methods with dispersion agree on the sign, and span 0.40 eV, or 34% of r²SCAN+rVV10's value. RPBE, without dispersion, has the opposite sign to r²SCAN+rVV10.", "zero_point_term_to_add_eV": {"r²SCAN+rVV10": -0.03}}, {"quantity": "energy of the deepest bound state that a separate search found", "definition": "From the reactants apart. The potential proposed it, and DFT relaxed it. The way into it wasn't calculated. In it the exchange is done, and the molecule that is to leave is still adsorbed. It has the bonds La5–Cl110 3.06, La7–Cl111 3.28, La16–F97 2.49, La22–Cl110 2.92, La27–Cl110 3.08, F92–Ga109 1.87, F97–Ga109 1.80, Ga109–Cl111 2.15 and Ga109–Cl112 2.10 Å.", "eV": {"r²SCAN+rVV10": -1.92, "HSE06-D3(BJ)": -1.98, "rev-vdW-DF2": -1.48, "RPBE": -0.46, "ωB97M-V": -1.94}, "agreement": "The slab's 4 methods with dispersion agree on the sign, and span 0.50 eV, or 26% of r²SCAN+rVV10's value. RPBE, without dispersion, has the same sign as r²SCAN+rVV10."}, {"quantity": "rise from that state", "definition": "The energy of the leaving gas and the surface after the step, less that state's. It is the leaving molecule's desorption (with any later settling of the surface), after the exchange, from the most strongly bound state that a separate search found. It matters only if the molecule reaches that state. The other values count from the path's own states.", "eV": {"r²SCAN+rVV10": 2.11, "HSE06-D3(BJ)": 2.11, "rev-vdW-DF2": 1.72, "RPBE": 0.85, "ωB97M-V": 2.09}, "agreement": "The slab's 4 methods with dispersion span 0.39 eV, or 18% of r²SCAN+rVV10's value."}], "rate_constants": {"about": "log₁₀ of rates in s⁻¹ over one saddle at one site, by harmonic transition-state theory. Each takes its method's energies, and r²SCAN+rVV10's quantum vibrations of the atoms that the zero-point terms cover, with those under 50 cm⁻¹ raised to that. The spread is that of the methods with dispersion. It isn't the whole error, since tunnelling, other paths, anharmonic motion and the other atoms' entropy are left out. None is given where a barrier is too low for the theory, or from a molecule that the method binds by under 3kT. They haven't been checked against measurements, and aren't rates of growth or etching.", "tables": [{"of": "From the gas over the saddle. It's for a free site and an ideal gas at 1 Torr, and holds while adsorbed molecules mostly desorb again. None is given where they would mostly fill the site. The products lie above this saddle, so the whole step can be far slower.", "rates": [{"celsius": 350, "log10_per_second": {"r²SCAN+rVV10": null, "HSE06-D3(BJ)": null, "rev-vdW-DF2": 2.2, "RPBE": -6.3, "ωB97M-V": null}}]}, {"of": "From the path's start over the saddle. The molecule can desorb instead, so this doesn't rank gases by how readily they react. The products lie above this saddle, so the whole step can be far slower.", "rates": [{"celsius": 150, "log10_per_second": {"r²SCAN+rVV10": -0.7, "HSE06-D3(BJ)": -1.2, "rev-vdW-DF2": -1.0, "RPBE": -2.5, "ωB97M-V": -0.8}, "spread_in_decades": 0.5}, {"celsius": 250, "log10_per_second": {"r²SCAN+rVV10": 1.7, "HSE06-D3(BJ)": 1.4, "rev-vdW-DF2": 1.5, "RPBE": 0.3, "ωB97M-V": 1.7}, "spread_in_decades": 0.3}, {"celsius": 350, "log10_per_second": {"r²SCAN+rVV10": 3.4, "HSE06-D3(BJ)": 3.1, "rev-vdW-DF2": 3.2, "RPBE": 2.2, "ωB97M-V": 3.4}, "spread_in_decades": 0.3}]}, {"of": "Backwards from the path's end over the saddle. The molecule can desorb instead, so this doesn't rank gases by how readily they react.", "rates": [{"celsius": 150, "log10_per_second": {"r²SCAN+rVV10": 8.8, "HSE06-D3(BJ)": 9.4, "rev-vdW-DF2": 9.5, "RPBE": null, "ωB97M-V": 8.6}, "spread_in_decades": 0.9}, {"celsius": 250, "log10_per_second": {"r²SCAN+rVV10": 9.5, "HSE06-D3(BJ)": 10.0, "rev-vdW-DF2": 10.0, "RPBE": null, "ωB97M-V": 9.3}, "spread_in_decades": 0.7}, {"celsius": 350, "log10_per_second": {"r²SCAN+rVV10": 10.0, "HSE06-D3(BJ)": 10.4, "rev-vdW-DF2": 10.4, "RPBE": null, "ωB97M-V": 9.8}, "spread_in_decades": 0.6}]}]}, "notes": ["The potential also found a route to the products apart with no saddle, whose top it puts at +0.2 eV, so the gas may be able to leave without crossing this one.", "The bond Ga109–F97 is already made at the path's start, so the reagent is chemically bound there, and any barrier to that bond's forming is unknown."], "states": {"about": "All of these are r²SCAN+rVV10's, unless a key names another method. An atom's number is its place in the cell, and a bonded neighbour is any atom within about 1.3 times the sum of the covalent radii, which at a saddle can be a mere contact. Energies count from the surface before the step, with any arriving gas far away. An imaginary wavenumber is from DFT's curvature along a direction that the optimiser's model gave, so its size is a lower limit. A slab's gap and edges are those of the whole thin slab at its k-points, surface states and underside included, so they aren't the material's own. Where a molecule has no bound empty level, its LUMO is a state of its box. The dipole is the whole cell's, and is positive where its positive end is on top. A bond is called parted once it's over a fifth longer than at first, so its atoms can still be bonded neighbours.", "in_order": [{"state": "the surface before the step", "is": "a minimum", "bonded_neighbours_Å": {"La27": "9 F at 2.37 to 2.97", "F97": "La22 2.37, La5 2.42"}, "bader_charges_e": {"La27": 2.39, "F97": -0.79}, "gap_eV": {"r²SCAN+rVV10": 6.93, "HSE06-D3(BJ)": 9.03}, "band_edges_from_the_vacuum_eV": {"r²SCAN+rVV10": {"highest_filled": -8.97, "lowest_empty": -2.04}, "HSE06-D3(BJ)": {"highest_filled": -10.03, "lowest_empty": -1.0}}, "dipole_e_Å": 0.01}, {"state": "the arriving gas", "is": "a molecule of GaCl₃", "lengths_Å": {"Ga109–Cl110": 2.1}, "bonded_neighbours_Å": {"Ga109": "Cl112 2.10, Cl111 2.10, Cl110 2.10", "Cl110": "Ga109 2.10"}, "bader_charges_e": {"Ga109": 1.61, "Cl110": -0.54}, "homo_lumo_gap_eV": {"r²SCAN+rVV10": 5.66, "HSE06-D3(BJ)": 6.6}}, {"state": "the path's start", "is": "a minimum", "energy_eV": -1.76, "lengths_Å": {"Cl110–La27": 3.16, "Ga109–F97": 1.9, "Ga109–Cl110": 2.17}, "bonded_neighbours_Å": {"La27": "9 F at 2.39 to 3.00, Cl110 3.16", "F97": "Ga109 1.90, La22 2.52, La5 2.63", "Ga109": "F97 1.90, Cl111 2.12, Cl112 2.16, Cl110 2.17", "Cl110": "Ga109 2.17, La27 3.16"}, "bader_charges_e": {"La27": 2.38, "F97": -0.8, "Ga109": 1.74, "Cl110": -0.59, "sum over the atoms from the gas": -0.01}, "gap_eV": {"r²SCAN+rVV10": 5.66, "HSE06-D3(BJ)": 7.09}, "dipole_e_Å": -0.39, "other_bonds_since_the_reactants": "La5–Cl112 formed"}, {"state": "the saddle", "is": "a saddle", "energy_eV": -0.68, "lengths_Å": {"Cl110–La27": 2.78, "Ga109–F97": 1.86, "Ga109–Cl110": 3.13}, "angles_deg": {"Ga109–Cl110–La27": 108, "Cl110–Ga109–F97": 62}, "imaginary_wavenumber_per_cm": 56, "bonded_neighbours_Å": {"La27": "8 F at 2.41 to 2.85, Cl110 2.78", "F97": "Ga109 1.86, La22 2.48, La5 2.59", "Ga109": "F97 1.86, F91 1.96, Cl111 2.09, Cl112 2.14", "Cl110": "La27 2.78"}, "bader_charges_e": {"La27": 2.35, "F97": -0.79, "Ga109": 1.83, "Cl110": -0.73}, "gap_eV": {"r²SCAN+rVV10": 4.25, "HSE06-D3(BJ)": 5.52}, "dipole_e_Å": -0.56, "other_bonds_since_the_reactants": "La5–Cl112 and F91–Ga109 formed"}, {"state": "the path's end", "is": "a minimum", "energy_eV": -0.98, "lengths_Å": {"Cl110–La27": 2.93, "Ga109–F97": 1.84, "Ga109–Cl110": 4.16}, "bonded_neighbours_Å": {"La27": "8 F at 2.38 to 2.76, Cl110 2.93", "F97": "Ga109 1.84, La5 2.49, La22 2.85", "Ga109": "F97 1.84, F91 1.87, Cl111 2.09, Cl112 2.14", "Cl110": "La27 2.93, La22 2.94"}, "bader_charges_e": {"La27": 2.36, "F97": -0.78, "Ga109": 1.85, "Cl110": -0.73}, "gap_eV": {"r²SCAN+rVV10": 4.88, "HSE06-D3(BJ)": 6.2}, "dipole_e_Å": -0.35, "other_bonds_since_the_reactants": "La5–Cl112, La22–Cl110 and F91–Ga109 formed, and La5–F91 and La22–F97 parted"}, {"state": "the surface after the step", "is": "a minimum", "lengths_Å": {"Cl110–La27": 3.11}, "bonded_neighbours_Å": {"La27": "8 F at 2.40 to 2.67, Cl110 3.11", "Cl110": "La22 2.92, La5 3.06, La27 3.11"}, "bader_charges_e": {"La27": 2.38, "Cl110": -0.75}, "gap_eV": {"r²SCAN+rVV10": 5.93, "HSE06-D3(BJ)": 7.69}, "band_edges_from_the_vacuum_eV": {"r²SCAN+rVV10": {"highest_filled": -8.2, "lowest_empty": -2.28}, "HSE06-D3(BJ)": {"highest_filled": -8.86, "lowest_empty": -1.17}}, "dipole_e_Å": -0.14, "other_bonds_since_the_reactants": "La5–Cl110 and La22–Cl110 formed"}, {"state": "the leaving gas", "is": "a molecule of GaCl₂F", "lengths_Å": {"Ga109–F97": 1.73}, "bonded_neighbours_Å": {"F97": "Ga109 1.73", "Ga109": "F97 1.73, Cl112 2.09, Cl111 2.09"}, "bader_charges_e": {"F97": -0.7, "Ga109": 1.76}, "homo_lumo_gap_eV": {"r²SCAN+rVV10": 5.87, "HSE06-D3(BJ)": 6.82}}]}, "structures": {"about": "Positions in Å of the reacting groups and the atoms that hold them, with the vacuum along +z. The minima and saddles are r²SCAN+rVV10's. The slab is periodic in its plane, so two bonded atoms may be printed a cell apart.", "the path's start": "La5 2.10 6.02 14.47; La22 6.20 6.08 14.43; La27 4.07 2.27 14.53; F91 2.57 8.02 15.68; F97 4.24 5.41 15.86; Ga109 3.85 5.03 17.68; Cl110 4.19 2.89 17.62; Cl111 5.24 6.17 18.78; Cl112 1.76 5.57 17.65", "the saddle": "La5 2.06 5.99 14.35; La22 6.26 6.09 14.41; La27 4.06 2.38 14.72; F91 2.95 7.80 16.11; F97 4.21 5.66 15.75; Ga109 3.54 6.37 17.33; Cl110 4.39 3.35 17.31; Cl111 4.87 7.06 18.77; Cl112 1.54 5.61 17.49", "the path's end": "La5 2.01 5.96 14.39; La22 6.18 5.94 14.55; La27 4.13 2.33 14.55; F91 2.66 8.23 16.05; F97 3.80 5.92 16.13; Ga109 3.14 7.05 17.42; Cl110 5.64 3.85 16.55; Cl111 4.38 7.84 18.90; Cl112 1.24 6.10 17.70", "the deeper bound state": "La5 2.10 5.95 14.47; La7 6.22 -1.06 14.47; La16 4.07 -4.86 14.52; La22 6.31 6.05 14.49; La27 4.05 2.35 14.52; F75 4.27 2.11 12.11; F83 3.75 4.47 13.28; F84 1.84 1.37 13.27; F85 4.20 0.03 13.79; F86 1.93 3.53 15.00; F87 6.19 3.58 14.12; F92 4.10 -1.55 15.90; F97 4.28 -4.06 16.88; F98 5.92 1.21 15.56; F99 2.56 0.87 15.71; Ga109 4.45 -2.40 17.54; Cl110 4.33 4.87 16.28; Cl111 6.52 -1.83 17.64; Cl112 2.97 -1.89 18.94"}, "notes_on_the_results": {"doubts": ["DFT also converged a saddle 0.65 eV lower, on a proposed path that it didn't follow. That may belong to only a part of the step or lead to a poorer product, or the barrier may be that much lower."]}, "run_times": ["search for a molecule's low forms with the learned potential OrbMol-v2, 2 runs (4 atoms): 10 to 20 s each on 8 vCPUs (AMD EPYC, Intel Xeon).", "search for the step's paths with the learned potential PET-MAD and D3(BJ) (112 atoms): 4,872 s on 16 vCPUs (AMD EPYC).", "r²SCAN+rVV10 relaxation, with the learned potential PET-MAD choosing the steps, 12 runs (108 to 112 atoms): 36 to 178 s each on 16 vCPUs (AMD EPYC, Intel Xeon).", "r²SCAN+rVV10 single point, with a search for lower electronic states, 15 runs (108 to 112 atoms): 62 to 198 s each on 16 vCPUs (AMD EPYC, Intel Xeon).", "r²SCAN+rVV10 relaxation of a molecule in the DFT code, with the learned potential PET-MAD choosing the steps, 3 runs (4 atoms): 21 to 40 s each on 8 vCPUs (AMD EPYC, Intel Xeon).", "r²SCAN+rVV10 single point of a molecule in the DFT code, with a search for lower electronic states, 5 runs (4 atoms): 19 to 58 s each on 8 vCPUs (AMD EPYC, Intel Xeon).", "r²SCAN+rVV10 search for saddles and their ends in the DFT code, with the learned potential PET-MAD choosing the steps (112 atoms): 3,695 s on 16 vCPUs (Intel Xeon).", "rev-vdW-DF2 single point of a molecule in the DFT code, with a search for lower electronic states, 4 runs (4 atoms): 15 to 26 s each on 8 vCPUs (AMD EPYC, Intel Xeon).", "RPBE single point of a molecule in the DFT code, with a search for lower electronic states, 4 runs (4 atoms): 9 to 14 s each on 8 vCPUs (AMD EPYC, Intel Xeon).", "HSE06-D3(BJ) single point of a molecule in the DFT code, with a search for lower electronic states, 4 runs (4 atoms): 18 to 34 s each on 8 vCPUs (AMD EPYC).", "ωB97M-V single point of a molecule in the DFT code, with a search for lower electronic states, 4 runs (4 atoms): 37 to 69 s each on 8 vCPUs (AMD EPYC, Intel Xeon).", "rev-vdW-DF2 single point, with a search for lower electronic states, 4 runs (108 to 112 atoms): 46 to 99 s each on 16 vCPUs (AMD EPYC, Intel Xeon).", "RPBE single point, with a search for lower electronic states, 4 runs (108 to 112 atoms): 44 to 88 s each on 16 vCPUs (AMD EPYC).", "HSE06-D3(BJ) single point, with a search for lower electronic states, 2 runs (108 atoms): 12 to 19 s each on one H200.", "ωB97M-V single point, with a search for lower electronic states, 3 runs (108 atoms): 23 to 39 s each on one H200.", "rev-vdW-DF2 single points on 4 structures in the DFT code, with a search for lower electronic states (112 atoms): 292 s on 16 vCPUs (Intel Xeon).", "RPBE single points on 4 structures in the DFT code, with a search for lower electronic states (112 atoms): 168 s on 16 vCPUs (AMD EPYC).", "HSE06-D3(BJ) single points on 4 structures in the DFT code, with a search for lower electronic states (112 atoms): 57 s on one H100.", "ωB97M-V single points on 4 structures in the DFT code, with a search for lower electronic states (112 atoms): 152 s on one H100.", "r²SCAN+rVV10 force constants by finite differences in the DFT code, 5 runs (108 to 112 atoms): 306 to 1,361 s each on 16 vCPUs (AMD EPYC, Intel Xeon).", "r²SCAN+rVV10 force constants by finite differences in the DFT code, 2 runs (4 atoms): 70 to 115 s each on 8 vCPUs (AMD EPYC).", "search for bound states with the learned potential PET-MAD and D3(BJ) (112 atoms): 404 s on 16 vCPUs (AMD EPYC).", "HSE06-D3(BJ) single point, with a search for lower electronic states, 2 runs (108 to 112 atoms): 15 to 19 s each on one H100.", "ωB97M-V single point, with a search for lower electronic states (112 atoms): 37 s on one H100.", "search for low forms with the learned potential PET-MAD and D3(BJ) (108 atoms): 1,321 s on 16 vCPUs (AMD EPYC).", "r²SCAN+rVV10 relaxation of a molecule in the DFT code, with the learned potential OrbMol-v2 choosing the steps, 2 runs (4 atoms): 14 to 19 s each on 16 vCPUs (AMD EPYC)."]}